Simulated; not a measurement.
{"formula": "KSn2(AsO4)3", "space_group": "R-3c", "property": "Bader charges", "method": {"name": "r²SCAN, with Bader's analysis of the density", "program": "our DFT code", "known_error": "In our tests on over 100 crystals, our DFT code's and VASP's mean charges of an element differed by 0.01 e in the median, and by about 0.3 e at most, in perchlorates, where our DFT code's match a calculation with all the electrons."}, "notes": ["A Bader charge is not an oxidation state: in a salt it's usually smaller, and in an alloy it also counts how the atoms share the space.", "Our own script averages the atoms' charges, and gives any maximum of the density on a bond between two like atoms of a non-metal or metalloid to those atoms.", "The values leave out spin–orbit coupling.", "The remaining notes are on the crystal's structure and ground state.", "The gap in r²SCAN is typically 20 to 30% too narrow, by our tests."], "caution": "The crystal's structure or ground state is in some doubt; see the notes after the results.", "values": {"mean_charges_e": {"K": 0.9, "Sn": 2.75, "As": 2.92, "O": -1.26}, "mean_basin_volumes_Å3": {"K": 21.0, "Sn": 9.6, "As": 7.8, "O": 17.1}}, "structure": {"cell": {"a": 8.87, "c": 24.298}, "sites": [["K", "6b", 0, 0, 0], ["Sn", "12c", 0, 0, 0.1491], ["As", "18e", 0.2828, 0, 0.25], ["O", "36f", 0.0323, 0.1895, 0.905], ["O", "36f", 0.0637, 0.2157, 0.1945]], "relaxed_in": "r²SCAN", "starting_structure": "a calculated one from the Materials Cloud three-dimensional crystals database, as copied in the data set Massive Atomic Diversity"}, "ground_state": {"method": "r²SCAN", "program": "our DFT code", "energy_above_hull_meV_per_atom": 13, "magnetic_order": "none"}, "notes_on_the_results": {"notes": ["The basins leave out 3% of the cell, where the density is under 0.001 electrons per bohr³.", "The remaining notes are on the crystal's structure and ground state.", "The crystal lies 13 meV per atom above another structure of this formula, one built by analogy with a form of KSn₂P₃O₁₂, in space group R-3."]}, "run_times": {"this_property": ["Our DFT code, r²SCAN single point with Bader charges (36 atoms, 108 k-points): 17 s on 16 vCPUs (AMD EPYC)."]}}